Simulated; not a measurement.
{"formula": "Sr6Al7O16", "space_group": "I-43d", "property": "relaxed structure and formation energy", "method": {"name": "r²SCAN", "program": "dft", "known_error": "On oxides and halides in our tests, it missed measured formation enthalpies by 0.07 eV per atom and volumes by 1% on average. Its competing phases and elements may have used any of our builds. Put on one zero, their energies agreed within 0.13 meV per atom in nine of ten, but about one magnetic run in fifty ended in another state."}, "notes": ["A learned potential took the relaxation's first steps, and DFT finished it. No distortion of lower symmetry was looked for, except any that an order of spins or orbitals brings, so the crystal may be unstable against one.", "The hull is built from a list of measured and predicted phases of these elements, in the same method. Most of those were relaxed by a learned potential and then loosely by DFT, which in a few left the potential's cell as it was.", "The states at the Fermi level are averaged over about 0.1 eV.", "A label such as Al1 counts that element's sites, in the structure's order.", "The formation energy is relative to fcc Sr (ferromagnetic in r²SCAN, unlike the real metal; the moments lower that metal by about 8 meV per Sr atom), fcc Al and O₂ molecules.", "Our list of phases has no other structure of this formula, so none was compared."], "values": {"formation_energy_eV_per_atom": -3.247, "energy_above_hull_meV_per_atom": 0, "cohesive_energy_eV_per_atom": 6.05, "band_gap_eV": 0.0, "states_at_fermi_level_per_eV_per_atom": 0.08, "unenhanced_sommerfeld_coefficient_mJ_per_K2_per_mol_of_atoms": 0.19, "density_g_per_cm3": 3.42, "volume_Å3_per_atom": 16.24, "magnetic_order": "none", "dimensions_of_bonding": 3, "is_polar": false, "nearest_neighbours_Å": {"Al–O": 1.73, "Sr–O": 2.48}, "neighbours": {"Sr": "6 O (2 at 2.48, 2 at 2.58 and 2 at 2.62 Å) [distorted SrO₆ trigonal prism]", "Al1": "4 O at 1.76 Å [AlO₄ tetrahedron, angles 103 to 113°]", "Al2": "4 O (1 at 1.73 and 3 at 1.78 Å) [AlO₄ tetrahedron, angles 103 to 115°]", "O1": "1 Al at 1.73 Å and 3 Sr at 2.48 Å", "O2": "2 Al at 1.76 and 1.78 Å (145° apart) and 2 Sr at 2.58 and 2.62 Å"}, "shortest_distances_of_other_pairs_Å": {"Sr–Al": 3.29, "Al–Al": 3.38, "Sr–Sr": 3.8}, "lowest_mixture_of_other_formulas": [{"formula": "Sr3Al4O9", "space_group": "P-1", "share_of_atoms": 0.809, "formation_energy_eV_per_atom": -3.296, "structure_is_by_analogy": true}, {"formula": "Sr10Al6O19", "space_group": "C2/c", "share_of_atoms": 0.178, "formation_energy_eV_per_atom": -3.199, "structure_is_from": "the Materials Project"}, {"formula": "SrAl2", "space_group": "Imma", "share_of_atoms": 0.013, "formation_energy_eV_per_atom": -0.3, "structure_is_from": "the Materials Project"}], "energy_above_that_mixture_meV_per_atom": -7}, "structure": {"cell": {"a": 12.351}, "sites": [["Sr", "24d", 0.1068, 0, 0.25], ["Al", "12a", 0.375, 0, 0.25], ["Al", "16c", 0.2339, 0.2339, 0.2339], ["O", "16c", 0.0646, 0.0646, 0.0646], ["O", "48e", 0.0366, 0.0447, 0.6473]], "relaxed_in": "r²SCAN", "before_relaxation": {"source": "a guess, made by putting other elements into another crystal's structure, and relaxing or resizing it with learned potentials", "space_group": "I-43d", "cell": {"a": 12.363}, "sites": [["Sr", "24d", 0.1075, 0, 0.25], ["Al", "12a", 0.375, 0, 0.25], ["Al", "16c", 0.2345, 0.2345, 0.2345], ["O", "16c", 0.0649, 0.0649, 0.0649], ["O", "48e", 0.0373, 0.0447, 0.6466]]}}, "notes_on_the_results": {"notes": ["Through its 6 O, Sr shares edges with 4 Sr and 3 Al, and corners with 4 Al. Through its 4 O, Al1 shares edges with 2 Sr, and corners with 4 Sr and 4 Al (Al–O–Al 145°). Through its 4 O, Al2 shares edges with 3 Sr, and corners with 3 Sr and 3 Al (Al–O–Al 145°).", "The relaxed crystal is itself among the listed phases, one built by analogy with a form of Ca₆Al₇O₁₆.", "No moments survive from a start with parallel spins.", "Its Fermi level lies about 0.9 eV above a gap of about 3.8 eV, with 2 electrons between them for every 58 atoms."]}, "run_times": {"relaxation_and_ground_state": ["The learned potential PET-MAD, first guess at the structure, which DFT may not use (58 atoms): 16 s on 4 vCPUs (AMD EPYC).", "r²SCAN single point, 4 runs (58 atoms): from 12 s (3×3×3 k-mesh, light settings) to 27 s (5×5×5 k-mesh) on 16 vCPUs (AMD EPYC), summing to 78 s.", "r²SCAN relaxation (58 atoms, 4×4×4 k-mesh, 4 steps): 28 s on 16 vCPUs (AMD EPYC).", "r²SCAN single point with band energies, 2 runs (58 atoms, 4×4×4 k-mesh, bands at 19 k-points): 35 to 38 s each on 16 vCPUs (AMD EPYC).", "Together these used 49 vCPU-minutes."]}}